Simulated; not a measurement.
{"formula": "V4RuIr5", "space_group": "P4/mmm", "property": "orbital make-up of the electronic states", "method": {"name": "r²SCAN, with Löwdin's projections of the states", "program": "our DFT code", "known_error": "In our tests on 61 crystals, our DFT code and VASP agreed within 0.05 eV on a centre and 1 point on a share nine times in ten, but another choice of orbitals often changes a share by 10 to 60% of itself, and typically moves a centre by 0.1 eV, or by 0.3 for an early metal's d and 0.7 for a metal's p."}, "notes": ["Our DFT code projects the states on free atoms' orbitals, made orthogonal by Löwdin's method, and our own script averages over energy, so counts and shares are approximate.", "A shell's centre is the mean energy of the middle 80% of its filled states, over all its element's atoms, and its marks are the means around their 10% and 90% points. Its count includes its share of the bonds, so a formally empty shell has one too.", "Energies are from the Fermi level, and states are counted down to −12 eV, or −17 for V 3d. A shell may have gaps between its marks, so its centre is a mean and needn't be a level. Weight in a distant band can pull a mark far out, and the centre too.", "Densities of states are of both spins, and are converged to about 5%, except beside narrow peaks and in dips. Those at the Fermi level are averaged over about 0.1 eV, so beside a steep edge they take in its tail.", "The rest of the states lies in shells that aren't named, such as most elements' outer s, or in no orbital, as between the atoms. Most metals' empty p shells aren't projected on, so their neighbours' counts and shares take in part of that weight.", "These states are calculated without spin–orbit coupling, which would split Ir 5d."], "values": {"filled_shells": {"V 3d": {"electrons_per_atom": 3.9, "centre_eV": -2.09, "lower_mark_eV": -5.2, "upper_mark_eV": -0.3}, "Ru 4d": {"electrons_per_atom": 7.2, "centre_eV": -3.25, "lower_mark_eV": -6.2, "upper_mark_eV": -0.7}, "Ir 5d": {"electrons_per_atom": 7.9, "centre_eV": -3.6, "lower_mark_eV": -5.8, "upper_mark_eV": -1.1}}, "states_at_the_fermi_level_per_eV_per_atom": 0.99, "mean_states_per_eV_per_atom_in_ranges_from_the_fermi_level": {"−1.5 to 0 eV": 1.05, "−0.3 to 0 eV": 1.02, "0 to 0.3 eV": 0.9, "0 to 1.5 eV": 0.97}, "shares_at_the_fermi_level_percent": {"V 3d": 52, "Ir 5d": 28, "Ru 4d": 12, "the rest": 8}, "states_at_the_fermi_level_per_eV_per_atom_of_its_element": {"V 3d": 1.29, "Ru 4d": 1.18, "Ir 5d": 0.55}}, "structure": {"cell": {"a": 2.714, "c": 18.577}, "sites": [["V", "2g", 0, 0, 0.2036], ["V", "2g", 0, 0, 0.4011], ["Ru", "1a", 0, 0, 0], ["Ir", "1d", 0.5, 0.5, 0.5], ["Ir", "2h", 0.5, 0.5, 0.1022], ["Ir", "2h", 0.5, 0.5, 0.3022]], "relaxed_in": "r²SCAN", "starting_structure": "a calculated one from the Alexandria database"}, "ground_state": {"method": "r²SCAN", "program": "our DFT code", "energy_above_hull_meV_per_atom": 92, "magnetic_order": "none"}, "notes_on_the_results": {"notes": ["Within 1.5 eV of the Fermi level the density of states, per eV and atom and averaged over about 0.1 eV, is highest (1.39) at +1.25 eV. Within 1.5 eV of the Fermi level it is lowest (0.74) at +0.85 eV."]}, "run_times": {"this_property": ["Our DFT code, r²SCAN single point with density of states (10 atoms, 507 k-points, 2,304-point k-mesh for the density of states): 51 s on 16 vCPUs (Intel Xeon)."]}}